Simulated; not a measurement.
{"formula": "LaAgSi", "space_group": "P6_3/mmc", "property": "band gap", "method": {"name": "HSE06, without phonons or spin–orbit coupling", "program": "dft", "known_error": "In our tests HSE06 closed several narrow gaps, of up to 0.3 eV, and an optical one of 0.75 eV. A zero can also be false where the real crystal has a lower symmetry."}, "values": {"band_gap_eV": 0.0}, "structure": {"cell": {"a": 4.47, "c": 8.207}, "sites": [["La", "2a", 0, 0, 0], ["Ag", "2c", "1/3", "2/3", 0.25], ["Si", "2d", "1/3", "2/3", 0.75]], "relaxed_in": "r²SCAN", "starting_structure": "a calculated one from the Open Quantum Materials Database"}, "ground_state": {"method": "r²SCAN", "program": "dft", "energy_above_hull_meV_per_atom": 0, "band_gap_eV": 0.0, "magnetic_order": "none"}, "notes_on_the_results": {"notes": ["The remaining notes are on the crystal's structure and ground state.", "The crystal's relaxation began in space group Pnma with 12 atoms in the primitive cell, and ended within 0.03 Å of the higher symmetry of space group P6_3/mmc."]}, "run_times": {"this_property": ["HSE06 single point (6 atoms, 144 k-points): 12 s on 16 vCPUs (Intel Xeon)."]}}